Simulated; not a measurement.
{"formula": "MnCo4Al3", "space_group": "Pmmm", "property": "magnetic moments under pressure", "method": {"name": "r²SCAN, from cells of slightly less and more volume with the shape and atoms relaxed, at 0 K", "program": "dft", "known_error": "In our tests of r²SCAN on three strongly magnetic metals, the net moment's fall with pressure was within 12% of the measured one in two of them, but three times too small in YFe₂, and in 29 crystals whose d ln m/d ln V was 1 or more, another meta-GGA found no magnetic order in half, and typically differed by a factor of two in the rest."}, "notes": ["Those differ slightly, which adds to the error of any difference between the runs, and can by itself fail a check.", "The remaining notes are on the crystal's structure and ground state.", "r²SCAN puts the magnetic metals Cr, Fe and Co too low in energy beside many of their compounds, so one that has been made can seem unstable, most of all where that element is among its competing phases.", "r²SCAN can give a metal moments that are too large, or that the real one lacks, and can choose the wrong order."], "caution": "The crystal's structure or ground state is in some doubt; see the notes after the results.", "values": {"log_moment_slope_with_log_volume": 1.63, "hydrostatic_bulk_modulus_GPa": 170}, "structure": {"cell": {"a": 2.896, "b": 3.985, "c": 7.972}, "sites": [["Mn", "1a", 0, 0, 0], ["Co", "1f", 0.5, 0.5, 0], ["Co", "1h", 0.5, 0.5, 0.5], ["Co", "2s", 0.5, 0, 0.2528], ["Al", "1c", 0, 0, 0.5], ["Al", "2r", 0, 0.5, 0.2466]], "relaxed_in": "r²SCAN", "starting_structure": "a calculated one from the Alexandria database"}, "ground_state": {"method": "r²SCAN", "program": "dft", "energy_above_hull_meV_per_atom": 20, "magnetic_order": "ferrimagnetic", "kind_of_order_is_decided_in_this_method": false}, "notes_on_the_results": {"notes": ["With 2% less and more volume (steps of 0.02 in ln V), and the shape and atoms relaxed, in the same magnetic order, the pressure changes by +3.58 and −3.23 GPa, which is a bulk modulus of 170 GPa. Each 1% of volume changes a by 0.40%, b by 0.31% and c by 0.29%.", "The integral of the spin density's size, which is 0.92 μB per atom, changes by −3.17% when squeezed and by +3.34% when stretched, so d ln m/d ln V is 1.63. The net moment changes by −0.055 and +0.056 μB per formula unit.", "The remaining notes are on the crystal's structure and ground state.", "The magnetic order is undecided, since the lowest states are too close to rank with confidence."]}, "run_times": {"this_property": ["r²SCAN relaxation in a fixed cell, 6 runs (8 atoms, 980 k-points, spin-polarised): from 19 s (2 steps) to 26 s (3 steps) on 16 vCPUs (AMD EPYC), summing to 2.3 min.", "r²SCAN relaxation in a fixed cell, 2 runs (8 atoms, 980 k-points, spin-polarised, 2 steps): 45 to 72 s each on 16 vCPUs (AMD EPYC).", "Together these used 67 vCPU-minutes."]}}